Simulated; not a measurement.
{"formula": "PtGeS", "space_group": "Pca2_1", "property": "piezoelectric response", "method": {"name": "r²SCAN, from the Berry phases and stresses of strained cells, the Born charges and the vibrations at Γ, at 0 K", "program": "dft", "known_error": "In our tests of r²SCAN on three crystals like wurtzite, d₃₃ was 2 to 20% from the measured one, and a soft crystal's coefficients, or those whose electrons' and atoms' parts largely cancel, can be much further off."}, "notes": ["The coefficients are the independent ones of one domain, in Voigt's notation, with x along a and y in the plane of a and b. e is for a held strain, and d for a free crystal.", "The values leave out spin–orbit coupling."], "values": {"largest_longitudinal_e_C_per_m2": 0.27, "largest_longitudinal_d_pC_per_N": 1.6, "largest_shear_d_pC_per_N": 2.9, "size_of_hydrostatic_d_pC_per_N": 0.1, "largest_longitudinal_g_mV_m_per_N": 8.2, "largest_thickness_coupling_k2_percent": 0.1, "largest_shear_thickness_coupling_k2_percent": 0.3, "largest_clamped_film_e31f_C_per_m2": 0.29, "largest_harvesting_figure_GPa": 0.4, "e_C_per_m2": {"e15": 0.2, "e24": 0.02, "e31": 0.29, "e32": -0.24, "e33": 0.0}, "d_pC_per_N": {"d15": 2.9, "d24": 0.2, "d31": 1.2, "d32": -1.1, "d33": 0.0}, "elastic_constants_GPa": {"C11": 301, "C12": 72.6, "C13": 71.2, "C22": 300, "C23": 66.9, "C33": 307, "C44": 70.5, "C55": 69.7, "C66": 71.5}}, "structure": {"cell": {"a": 5.896, "b": 5.936, "c": 5.868}, "sites": [["Pt", "4a", 0.003, 0.2498, 0], ["Ge", "4a", 0.1132, 0.1317, 0.3864], ["S", "4a", 0.1136, 0.637, 0.1109]], "relaxed_in": "r²SCAN", "starting_structure": "a calculated one from the Materials Project"}, "ground_state": {"method": "r²SCAN", "program": "dft", "energy_above_hull_meV_per_atom": 0, "magnetic_order": "none"}, "notes_on_the_results": {"notes": ["The longitudinal e is largest in size along (x, y, z) = (0.82, 0.00, 0.58), at +0.27 C/m². Of that, −0.20 comes from the electrons with the atoms held, and +0.47 from the atoms' shifts, to which the vibration at 233 cm⁻¹ (81% Ge and 12% Pt, by kinetic energy) gives +0.27.", "A plate's most nearly longitudinal thickness vibration has a coupling k² of up to 0.1%, with the plate's normal along (x, y, z) = (0.80, 0.00, 0.60). Along it, the static permittivity with the cell held is 21.5, and the stiffness against stretching is 260 GPa. A shear thickness vibration's k² is up to 0.3%, with the normal along a. Its motion is along (x, y, z) = (0.00, 0.00, 1.00), with an e of 0.20 C/m² in size and a stiffness at zero field of 69.7 GPa. The static permittivity along that normal is 21.0.", "In a film that its substrate holds in the plane, the transverse coefficient e₃₁,f, which is the charge on its faces for a stretch in the plane, is up to 0.29 C/m² in size, with the film's normal along c. With that normal, e₃₁,f is +0.29 C/m² for a stretch along (x, y, z) = (1.00, 0.00, 0.00), against −0.24 for one across that. Of the +0.29, −0.53 comes from the electrons with the atoms held, and +0.82 from the atoms' shifts, to which the vibration at 224 cm⁻¹ (79% Ge, 11% Pt and 10% S, by kinetic energy) gives +0.85. The harvesting figure e₃₁,f²/ε is up to 0.4 GPa, with the normal along c, where the film's relative permittivity is 22.3.", "In size, the largest longitudinal d is 1.6 pC/N, along (x, y, z) = (0.82, 0.00, 0.57). The largest voltage coefficient g of a plate with electrodes on its faces, which is d over the free crystal's permittivity, both along its normal, is 8.2 mV m/N, along (x, y, z) = (0.82, 0.00, 0.57). The largest shear coefficient of any cut is 2.9 pC/N in size, with the field along a, and the shear in a plane that contains the field. The hydrostatic coefficient, which is the polarisation that an equal pressure on all sides gives, is 0.1 pC/N in size. For a field along the polar axis, in whichever sense gives the larger result, the least of the three principal strain coefficients is −1.1 pC/N.", "The remaining notes are on the crystal's structure and ground state.", "At its size, the gap in r²SCAN is typically 20 to 40% too narrow, by our tests, and can be under half the real one."]}, "run_times": {"this_property": ["r²SCAN DFPT Γ-point phonons, permittivity and Born charges with their ground state (12 atoms, 96 k-points, further k-points of its own for the field's response): 83 s on 16 vCPUs (AMD EPYC).", "r²SCAN single point with Berry-phase polarisation, 7 runs (12 atoms, 6×6×6 k-mesh): 91 s to 2.1 min each on 4 vCPUs (AMD EPYC), summing to 14 min.", "Together these used 76 vCPU-minutes."]}}